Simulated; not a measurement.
{"formula": "Nb3SI3Cl4", "space_group": "P3m1", "property": "relaxed structure and formation energy", "method": {"name": "r²SCAN+rVV10", "program": "dft", "known_error": "On layered crystals in our tests, it missed measured formation enthalpies by 0.08 eV per atom and volumes by 1.9% on average. Its competing phases and elements may have used any of our builds. Put on one zero, their energies agreed within 0.13 meV per atom in nine of ten, but about one magnetic run in fifty ended in another state."}, "notes": ["A learned potential took the relaxation's first steps, and DFT finished it. No distortion of lower symmetry was looked for, except any that an order of spins or orbitals brings, so the crystal may be unstable against one.", "The values with spin–orbit coupling rest on a further run, with no atom moved. All the others leave it out.", "The hull is built from a list of measured and predicted phases of these elements, in the same method. Most of those were relaxed by a learned potential and then loosely by DFT, which in a few left the potential's cell as it was.", "In our tests the cohesive energies of 22 transition metals missed by 0.4 eV per atom on average, and a compound carries its elements' errors in proportion.", "A label such as Cl1 counts that element's sites, in the structure's order.", "The formation energy is relative to bcc Nb, orthorhombic S₈, solid I₂ and Cl₂ molecules.", "Our list of phases has no other structure of this formula, so none was compared.", "With spin–orbit coupling a gap in r²SCAN+rVV10 is usually too narrow, so it needn't be nearer the real one than the gap without."], "caution": "Some of these results are doubtful; see the notes after them.", "structure": {"cell": {"a": 7.236, "c": 6.348}, "sites": [["Nb", "3d", 0.132, 0.868, 0], ["S", "1a", 0, 0, 0.2707], ["I", "3d", 0.5029, 0.4971, 0.2569], ["Cl", "1b", "1/3", "2/3", 0.8104], ["Cl", "3d", 0.8371, 0.1629, 0.756]], "relaxed_in": "r²SCAN+rVV10", "before_relaxation": {"source": "a calculated one, made by putting other elements into a structure from the Materials Project or the Crystallography Open Database and relaxing it with the learned potential PET-OMat", "space_group": "P3m1", "cell": {"a": 7.332, "c": 6.825}, "sites": [["Nb", "3d", 0.1318, 0.8682, 0], ["S", "1a", 0, 0, 0.2517], ["I", "3d", 0.5032, 0.4968, 0.239], ["Cl", "1b", "1/3", "2/3", 0.8242], ["Cl", "3d", 0.8404, 0.1596, 0.7681]]}}, "values": {"formation_energy_eV_per_atom": -1.246, "energy_above_hull_meV_per_atom": 34, "cohesive_energy_eV_per_atom": 4.25, "band_gap_eV": 1.03, "gap_is_direct": false, "least_direct_gap_eV": 1.04, "density_g_per_cm3": 4.81, "volume_Å3_per_atom": 26.16, "magnetic_order": "none", "formation_energy_with_spin_orbit_eV_per_atom": -1.241, "band_gap_with_spin_orbit_eV": 0.9, "least_direct_gap_with_spin_orbit_eV": 0.92, "dimensions_of_bonding": 2, "is_polar": true, "nearest_neighbours_Å": {"Nb–S": 2.39, "Nb–Cl": 2.43, "Nb–I": 2.86}, "neighbours": {"Nb": "1 S at 2.39 Å, 3 Cl (2 at 2.43 and 1 at 2.80 Å), 2 I at 2.86 Å and 2 Nb at 2.87 Å [NbSCl₃I₂ octahedron, uneven bonds, angles 78 to 106°]", "S": "3 Nb at 2.39 Å", "I": "2 Nb at 2.86 Å (100° apart)", "Cl1": "3 Nb at 2.80 Å", "Cl2": "2 Nb at 2.43 Å (72° apart)"}, "lowest_mixture_of_other_formulas": [{"formula": "Nb3SCl7", "space_group": "P3m1", "share_of_atoms": 0.571, "formation_energy_eV_per_atom": -1.661, "structure_is_by_analogy": true}, {"formula": "Nb3SI7", "space_group": "P6_3mc", "share_of_atoms": 0.429, "formation_energy_eV_per_atom": -0.774, "structure_is_by_analogy": true}], "energy_above_that_mixture_meV_per_atom": 34}, "notes_on_the_results": {"notes": ["Through its 1 S, 2 I and 3 Cl, Nb shares edges with 4 Nb.", "The strongest bonds, judged by their lengths, form layers, and the shortest contact between those is S–Cl at 3.70 Å.", "No lower state came from starting with parallel or opposed spins.", "The band gap is indirect, from a point near k = (0.12, 0.12, 0) to M. The least direct gap lies at a point near k = (0.12, 0.12, 0). Here k is in the reciprocal axes of the conventional cell.", "At its size, the gap in r²SCAN+rVV10 is typically 20 to 40% too narrow, by our tests, and can be under half the real one."]}, "run_times": {"relaxation_and_ground_state": ["The learned potential PET-MAD, first guess at the structure, which DFT may not use (11 atoms): 15 s on 4 vCPUs (AMD EPYC).", "r²SCAN+rVV10 single point, 4 runs (11 atoms): from 11 s (3×3×3 k-mesh, light settings) to 23 s (48 k-points, spin-polarised) on 4 vCPUs (Intel Xeon), summing to 67 s.", "r²SCAN+rVV10 relaxation, 2 runs (11 atoms): 9 s (150 k-points, 2 steps) and 13 s (80 k-points, 8 steps) on 16 vCPUs (Intel Xeon).", "r²SCAN+rVV10 single point with band energies, 3 runs (11 atoms, 48 k-points): from 23 s (bands at 18 k-points) to 30 s (bands at 41 k-points) on 4 vCPUs (Intel Xeon), summing to 77 s.", "r²SCAN+rVV10+SOC single point with band energies, 2 runs (11 atoms, 3×3×3 k-mesh): 8 s (with a search for the band edges over many further k-points) and 10 s (bands at 8 k-points) on 16 vCPUs.", "Together these used 21 vCPU-minutes."]}}